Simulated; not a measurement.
{"formula": "Bi2NiPdO6", "space_group": "P2_1/c", "property": "electric field gradients and quadrupole couplings", "method": {"name": "r²SCAN+U (U = 2.4 eV on Ni)", "program": "our DFT code", "known_error": "In our tests on 74 crystals, none a known magnet or with a U, 83 quadrupole couplings lay typically 10% from the measured ones, but small ones can be far off, and in four salts with nearly degenerate d orbitals Fe's Mössbauer splittings were mostly 1.6 to 3 times too large."}, "notes": ["The gradients are for atoms at rest. Vzz is the tensor's principal value of largest size. A coupling is the size of eQVzz/h, for the isotope's tabulated quadrupole moment Q (Stone, IAEA, INDC(NDS)-0833, 2021, and for Bi arXiv:2503.19488). A site's number counts its element's sites in the structure's order. The gradients are calculated with harder PAW data than usual, which can change the gradients at elements other than Bi by about a tenth.", "Spin–orbit coupling is left out, which can move the gradients at and beside Bi. In our tests it moved some heavy elements' by next to nothing, and Bi's in Bi₂Se₃ by over half.", "The gradient at Ni is less sure than the known error says. In our repeats of gradients over 0.3 × 10²¹ V/m² that passed our other checks, our DFT code's and VASP's sizes differed by over a quarter at 17 of 48 sites of Ni and 12 of 44 of Ir, against 4% of all others.", "The gradients are those of the magnetic state, whose order, uneven filling of the orbitals or slight distortion can give a site a gradient or an asymmetry that the structure's symmetry forbids. Where it makes a site's atoms differ, the largest is given. An NQR line leaves out the hyperfine field of that order, which would split it.", "The remaining notes are on the crystal's structure and ground state.", "In our tests on oxides of divalent Mn or Ni, the gap in r²SCAN with a U was mostly too narrow, by up to 1.8 eV.", "r²SCAN+U can choose the wrong magnetic order, or give one to a crystal that really has none."], "caution": "Some of these results are doubtful; see the notes after them.", "structure": {"cell": {"a": 5.45, "b": 5.76, "c": 9.446, "beta": 124.27}, "sites": [["Bi", "4e", 0.2419, 0.0644, 0.7338], ["Ni", "2a", 0, 0, 0], ["Pd", "2d", 0.5, 0, 0.5], ["O", "4e", 0.1563, 0.0383, 0.2542], ["O", "4e", 0.2092, 0.6818, 0.0266], ["O", "4e", 0.3554, 0.2175, 0.0616]], "relaxed_in": "r²SCAN+U (U = 2.4 eV on Ni)", "starting_structure": "a calculated one from the Alexandria database"}, "values": {"sites": {"Bi": {"Vzz_1e21_V_per_m2": 9.87, "asymmetry": 0.55, "Vzz_axis": "at 58° to its shortest bond (to O)", "isotope": "209Bi", "quadrupole_coupling_size_MHz": 101, "highest_NQR_line_MHz": 16.4}, "Ni": {"Vzz_1e21_V_per_m2": -1.31, "asymmetry": 0.81, "isotope": "61Ni", "quadrupole_coupling_size_MHz": 5.13, "highest_NQR_line_MHz": 2.83}, "Pd": {"Vzz_1e21_V_per_m2": null}, "O1": {"Vzz_1e21_V_per_m2": 9.18, "asymmetry": 0.43, "isotope": "17O", "quadrupole_coupling_size_MHz": 5.68, "highest_NQR_line_MHz": 1.65}, "O2": {"Vzz_1e21_V_per_m2": 9.14, "asymmetry": 0.13, "isotope": "17O", "quadrupole_coupling_size_MHz": 5.66, "highest_NQR_line_MHz": 1.69}, "O3": {"Vzz_1e21_V_per_m2": 11.0, "asymmetry": 0.26, "isotope": "17O", "quadrupole_coupling_size_MHz": 6.82, "highest_NQR_line_MHz": 2.02}}}, "ground_state": {"method": "r²SCAN+U", "program": "our DFT code", "energy_above_hull_meV_per_atom": 25, "magnetic_order": "antiferromagnetic"}, "notes_on_the_results": {"notes": ["In 10²¹ V/m², Vzz comes out as +2.05 (asymmetry 0.42) at Pd. That isn't given as a value, since it's what is left of large parts that cancel, on which our codes have disagreed.", "By Löwdin's projections, Bi's p orbital along the axis of Vzz holds 0.52 electrons, and the two across it 0.55 each on average. These counts move charge from anions to cations, so they compare only between sites with like neighbours, and to about 0.03 electron. In our tests an imbalance of under 0.2 electron followed the gradient poorly.", "Where the asymmetry is near 1, Vzz's sign and axis say little."]}, "run_times": {"this_property": ["Our DFT code, r²SCAN+U single point with electric field gradients (40 atoms, 80 k-points, spin-polarised, 800 eV cutoff): 2.6 min on 16 vCPUs (AMD EPYC).", "Our DFT code, r²SCAN+U single point (40 atoms, 80 k-points, spin-polarised): 67 s on 16 vCPUs (AMD EPYC).", "Together these used 60 vCPU-minutes."]}}